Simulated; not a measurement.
{"formula": "InSb", "space_group": "F-43m", "property": "sound speeds, the Debye temperature, and rough estimates of the thermal conductivity", "method": {"name": "Christoffel's equation for sound, starting from the crystal as relaxed in r²SCAN+D3", "program": "dft", "run_in": "r²SCAN+D3", "by_quantity": ["Debye temperature, longitudinal speed of sound, transverse speed of sound: r²SCAN+D3, from the elastic constants"], "in_general": "The elastic constants, from strained cells in the ground state's own method, give the speeds and the Debye temperature. Cahill's model gives the conductivity of a glass, and Slack's formula a rough one for the crystal, with no scattering calculated and the anharmonicity guessed from Poisson's ratio. In our test on 51 measured crystals, with r²SCAN's elastic constants, Slack's was typically off by a factor of 2.6, either way. The ground state's own program gives the stresses. Our own scripts fit the elastic constants to them, and apply the published formulas."}, "values": {"longitudinal_sound_speed_of_a_polycrystal_in_km/s": 3.66, "shear_sound_speed_of_a_polycrystal_in_km/s": 2.01, "Debye_mean_of_the_sound_speeds_in_km/s": 2.22, "highest_sound_speed_in_any_direction_in_km/s": 3.89, "lowest_sound_speed_in_any_direction_in_km/s": 1.63, "acoustic_impedance_of_a_polycrystal_in_MRayl": 20.7, "Debye_temperature_from_the_elastic_constants_in_K": 203, "least_lattice_thermal_conductivity_at_300_K_by_Cahill's_model_in_W/(m_K)": 0.39, "lattice_thermal_conductivity_at_300_K_by_Slack's_formula_in_W/(m_K)": 7.4}, "structure": {"cell": {"a": 6.522}, "sites": [["In", "4a", 0, 0, 0], ["Sb", "4c", 0.25, 0.25, 0.25]], "relaxed_in": "r²SCAN+D3", "starting_structure": "a measured one from the Crystallography Open Database"}, "notes_on_the_results": {"notes": ["Sound, from the elastic constants by the DFT code's r²SCAN+D3: in a polycrystal 3.66 km/s lengthwise and 2.01 in shear, from a bulk modulus of 45.4 GPa, a shear modulus of 22.8 GPa and a density of 5.67 g/cm³. Its acoustic impedance is 20.7 MRayl.", "The three waves' speeds in km/s are 3.40, 2.31 and 2.31 along a. Over all directions they range from 1.63 to 3.89.", "Debye temperature: 203 K, from a mean speed of 2.22 km/s, which is over the single crystal's directions and weights the slowest waves most.", "Cahill's model gives 0.39 W/(m K) at 300 K for the conductivity that its lattice would have as a glass, which is roughly the least that it could have.", "Slack's formula gives 7.4 W/(m K) at 300 K, for 2 atoms in the primitive cell and a Grüneisen parameter of 1.68, which is only guessed from Poisson's ratio, 0.28. No scattering of phonons was calculated."]}, "run_times": {"this_calculation": ["r²SCAN+D3 relaxation in a fixed cell for the elastic constants, 2 runs (2 atoms, 18×18×18 k-mesh, 3 steps): 37 to 86 s each on 16 vCPUs (Intel Xeon)."]}}